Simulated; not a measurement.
{"formula": "AgAuZn2", "space_group": "Fm-3m", "property": "Bader charges", "method": {"name": "r²SCAN, with Bader's analysis of the density", "program": "our DFT code", "known_error": "In our tests on over 100 crystals, our DFT code's and VASP's mean charges of an element differed by 0.01 e in the median, and by about 0.3 e at most, in perchlorates, where our DFT code's match a calculation with all the electrons."}, "notes": ["A Bader charge is not an oxidation state: in a salt it's usually smaller, and in an alloy it also counts how the atoms share the space.", "Our own script averages the atoms' charges, and gives any maximum of the density on a bond between two like atoms of a non-metal or metalloid to those atoms.", "Electrons between the atoms, as in an electride, count as an atom's unless the density has a maximum there.", "The values leave out spin–orbit coupling."], "caution": "The crystal's structure or ground state is in some doubt; see the notes after the results.", "structure": {"cell": {"a": 6.283}, "sites": [["Ag", "4a", 0, 0, 0], ["Au", "4b", 0.5, 0.5, 0.5], ["Zn", "8c", 0.25, 0.25, 0.25]], "relaxed_in": "r²SCAN", "starting_structure": "a calculated one from the Open Quantum Materials Database"}, "values": {"mean_charges_e": {"Ag": -0.13, "Au": -0.83, "Zn": 0.48}, "mean_basin_volumes_Å3": {"Ag": 16.9, "Au": 21.0, "Zn": 12.1}}, "ground_state": {"method": "r²SCAN", "program": "our DFT code", "energy_above_hull_meV_per_atom": 0, "magnetic_order": "none"}, "notes_on_the_results": {"notes": ["The remaining notes are on the crystal's structure and ground state.", "The crystal's relaxation began in space group Pmmn with 8 atoms in the primitive cell, and ended within 0.03 Å of the higher symmetry of space group Fm-3m.", "Learned potentials relaxed some other structures of this formula and put them higher, and DFT didn't calculate them, so one may still be lower."]}, "run_times": {"this_property": ["Our DFT code, r²SCAN single point with Bader charges (4 atoms, 15×15×15 k-mesh): 10 s on 4 vCPUs (AMD EPYC)."]}}